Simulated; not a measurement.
{"formula": "CsLiHfS3", "space_group": "Cmcm", "property": "electric field gradients and quadrupole couplings", "method": {"name": "r²SCAN", "program": "dft", "known_error": "In our tests on 74 crystals, 83 quadrupole couplings of various elements lay typically 10% from the measured ones, and within 25% four times in five, though small ones can be far off."}, "notes": ["The gradients are for atoms at rest. Vzz is the tensor's principal value of largest size. A coupling is the size of eQVzz/h, for the isotope's tabulated quadrupole moment Q (Stone, IAEA, INDC(NDS)-0833, 2021). A site's number counts its element's sites in the structure's order.", "Spin–orbit coupling is left out, which can move the gradients at and beside Hf. In our tests it moved some heavy elements' by next to nothing, and Bi's in Bi₂Se₃ by over half.", "The remaining notes are on the crystal's structure and ground state.", "The gap in r²SCAN is typically 20 to 30% too narrow, by our tests."], "structure": {"cell": {"a": 3.809, "b": 15.281, "c": 10.012}, "sites": [["Cs", "4c", 0, 0.2626, 0.25], ["Li", "4c", 0, 0.5424, 0.25], ["Hf", "4a", 0, 0, 0], ["S", "4c", 0, 0.9558, 0.25], ["S", "8f", 0, 0.3899, 0.542]], "relaxed_in": "r²SCAN", "starting_structure": "a calculated one, made by putting other elements into a structure from the Materials Project or the Crystallography Open Database and relaxing it with the learned potential PET-OMat"}, "values": {"sites": {"Cs": {"Vzz_1e21_V_per_m2": 10.4, "asymmetry": 0.31, "isotope": "133Cs", "quadrupole_coupling_size_MHz": 0.863, "highest_NQR_line_MHz": 0.183}, "Li": {"Vzz_1e21_V_per_m2": -0.029, "asymmetry": 0.57, "Vzz_axis": "along c", "isotope": "7Li", "quadrupole_coupling_size_MHz": 0.028, "highest_NQR_line_MHz": 0.015}, "Hf": {"Vzz_1e21_V_per_m2": 7.62, "asymmetry": 0.7, "isotope": "177Hf", "quadrupole_coupling_size_MHz": 621, "highest_NQR_line_MHz": 126}, "S1": {"Vzz_1e21_V_per_m2": 4.33, "asymmetry": 0.43, "isotope": "33S", "quadrupole_coupling_size_MHz": 7.26, "highest_NQR_line_MHz": 3.74}, "S2": {"Vzz_1e21_V_per_m2": 2.17, "asymmetry": 0.75, "isotope": "33S", "quadrupole_coupling_size_MHz": 3.64, "highest_NQR_line_MHz": 1.98}}}, "ground_state": {"method": "r²SCAN", "program": "dft", "energy_above_hull_meV_per_atom": 14, "magnetic_order": "none"}, "run_times": {"this_property": ["r²SCAN single point with electric field gradients (12 atoms, 144 k-points): 13 s on 4 vCPUs (AMD EPYC)."]}}